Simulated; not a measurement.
{"formula": "MgHgS2", "space_group": "Cm", "property": "piezoelectric response", "method": {"name": "r²SCAN, from the Berry phases and stresses of strained cells, the Born charges and the vibrations at Γ, at 0 K", "program": "dft", "known_error": "In our tests of r²SCAN on three crystals like wurtzite, d₃₃ was 2 to 20% from the measured one, and a soft crystal's coefficients, or those whose electrons' and atoms' parts largely cancel, can be much further off."}, "notes": ["The coefficients are the independent ones of one domain, in Voigt's notation, with x along a and y in the plane of a and b. e is for a held strain, and d for a free crystal. Both change sign in the inverted crystal.", "The values leave out spin–orbit coupling.", "The remaining notes are on the crystal's structure and ground state.", "The gap in r²SCAN is typically 20 to 30% too narrow, by our tests."], "values": {"largest_longitudinal_e_C_per_m2": 0.5, "largest_longitudinal_d_pC_per_N": 9.5, "largest_shear_d_pC_per_N": 17.0, "size_of_hydrostatic_d_pC_per_N": 0.6, "largest_longitudinal_g_mV_m_per_N": 92.3, "largest_thickness_coupling_k2_percent": 2.7, "largest_shear_thickness_coupling_k2_percent": 6.5, "largest_clamped_film_e31f_C_per_m2": 0.54, "largest_harvesting_figure_GPa": 2.6, "e_C_per_m2": {"e11": -0.41, "e12": 0.25, "e13": 0.27, "e15": -0.19, "e24": 0.38, "e26": 0.2, "e31": -0.16, "e32": 0.39, "e33": -0.21, "e35": 0.25}, "d_pC_per_N": {"d11": -8.1, "d12": 5.0, "d13": 3.7, "d15": -9.0, "d24": 14.0, "d26": 8.7, "d31": -3.0, "d32": 7.8, "d33": -4.9, "d35": 8.5}, "elastic_constants_GPa": {"C11": 92.8, "C12": 40.0, "C13": 44.1, "C22": 89.2, "C23": 49.5, "C33": 79.3, "C44": 23.1, "C55": 18.6, "C66": 13.1, "C15": 2.6, "C25": 6.5, "C35": -9.5, "C46": 6.2}}, "structure": {"cell": {"a": 13.597, "b": 4.113, "c": 7.047, "beta": 100.27}, "sites": [["Mg", "2a", 0, 0, 0], ["Mg", "2a", 0.2533, 0, 0.7495], ["Hg", "2a", 0.5029, 0, 0.5053], ["Hg", "2a", 0.7493, 0, 0.2364], ["S", "2a", 0.0709, 0, 0.7035], ["S", "2a", 0.3114, 0, 0.4403], ["S", "2a", 0.5571, 0, 0.1745], ["S", "2a", 0.8171, 0, 0.9194]], "relaxed_in": "r²SCAN", "starting_structure": "a calculated one from the Alexandria database"}, "ground_state": {"method": "r²SCAN", "program": "dft", "energy_above_hull_meV_per_atom": 36, "magnetic_order": "none"}, "notes_on_the_results": {"notes": ["The longitudinal e is largest in size along (x, y, z) = (0.27, 0.82, 0.51), at +0.50 C/m². Of that, −0.75 comes from the electrons with the atoms held, and +1.25 from the atoms' shifts.", "A plate's most nearly longitudinal thickness vibration has a coupling k² of up to 2.7%, with the plate's normal along (x, y, z) = (−0.48, 0.00, 0.88). Along it, the static permittivity with the cell held is 10.7, and the stiffness against stretching is 92 GPa. A shear thickness vibration's k² is up to 6.5%, with the normal along (x, y, z) = (−0.13, 0.48, 0.86). Its motion is along (x, y, z) = (0.65, 0.70, −0.30), with an e of 0.42 C/m² in size and a stiffness at zero field of 26.0 GPa. The static permittivity along that normal is 10.9.", "In a film that its substrate holds in the plane, the transverse coefficient e₃₁,f, which is the charge on its faces for a stretch in the plane, is up to 0.54 C/m² in size, with the film's normal along (x, y, z) = (0.98, 0.00, 0.19). With that normal, e₃₁,f is +0.54 C/m² for a stretch along (x, y, z) = (0.00, 1.00, 0.00), against +0.45 for one across that. Of the +0.54, −0.69 comes from the electrons with the atoms held, and +1.23 from the atoms' shifts. The harvesting figure e₃₁,f²/ε is up to 2.6 GPa, with the normal along (x, y, z) = (0.98, 0.00, 0.19), where the film's relative permittivity is 12.4.", "In size, the largest longitudinal d is 9.5 pC/N, along (x, y, z) = (0.97, 0.00, 0.23). The largest voltage coefficient g of a plate with electrodes on its faces, which is d over the free crystal's permittivity, both along its normal, is 92.3 mV m/N, along (x, y, z) = (−0.46, 0.00, 0.89). The largest shear coefficient of any cut is 17.0 pC/N in size, with the field along (x, y, z) = (0.75, 0.51, 0.43), and the shear in a plane that contains the field. The hydrostatic coefficient, which is the polarisation that an equal pressure on all sides gives, is 0.6 pC/N in size."]}, "run_times": {"this_property": ["r²SCAN DFPT Γ-point phonons, permittivity and Born charges with their ground state (8 atoms, 128 k-points, further k-points of its own for the field's response): 71 s on 16 vCPUs (AMD EPYC).", "r²SCAN single point with Berry-phase polarisation, 5 runs (8 atoms, 320 k-points): 23 to 26 s each on 4 vCPUs (AMD EPYC), summing to 2.0 min.", "r²SCAN single point with Berry-phase polarisation, 4 runs (8 atoms, 320 k-points): 13 to 28 s each on 16 vCPUs (AMD EPYC), summing to 74 s.", "Together these used 47 vCPU-minutes."]}}